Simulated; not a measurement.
{"formula": "V3O5", "space_group": "P-1", "property": "Bader charges", "method": {"name": "r²SCAN+U (U = 1 eV on V), with Bader's analysis of the density", "program": "our DFT code", "known_error": "In our tests on over 100 crystals, our DFT code's and VASP's mean charges of an element differed by 0.01 e in the median, and by about 0.3 e at most, in perchlorates, where our DFT code's match a calculation with all the electrons."}, "notes": ["Sites are numbered by element in the order of the structure's list, and are given only where an element's atoms differ by 0.05 e or more.", "A Bader charge is not an oxidation state: in a salt it's usually smaller, and in an alloy it also counts how the atoms share the space.", "Our own script averages the atoms' charges, and gives any maximum of the density on a bond between two like atoms of a non-metal or metalloid to those atoms.", "The remaining notes are on the crystal's structure and ground state.", "In our tests on oxides, the gap in r²SCAN with a U missed measured ones by 0.5 eV on average, and was about as often too wide as too narrow.", "r²SCAN+U can choose the wrong magnetic order, or give one to a crystal that really has none.", "With a U, an order of the d orbitals can distort a crystal far more than it really does."], "structure": {"cell": {"a": 5.086, "b": 5.62, "c": 6.948, "alpha": 108.93, "beta": 90.8, "gamma": 116.69}, "sites": [["V", "1a", 0, 0, 0], ["V", "1b", 0, 0, 0.5], ["V", "2i", 0.3618, 0.733, 0.2758], ["V", "2i", 0.3721, 0.738, 0.7768], ["O", "2i", 0.0502, 0.3957, 0.1647], ["O", "2i", 0.1925, 0.9921, 0.2485], ["O", "2i", 0.2674, 0.8334, 0.5515], ["O", "2i", 0.3471, 0.3728, 0.6613], ["O", "2i", 0.4168, 0.1532, 0.939]], "relaxed_in": "r²SCAN+U (U = 1 eV on V)", "starting_structure": "a calculated one from the Open Quantum Materials Database"}, "values": {"mean_charges_e": {"V": 2.04, "O": -1.22}, "charges_of_unlike_sites_e": {"V1": 1.99, "V2": 1.98, "V3": 2.16, "V4": 1.97, "O1": -1.14, "O2": -1.27, "O3": -1.24, "O4": -1.21, "O5": -1.26}, "mean_basin_volumes_Å3": {"V": 7.7, "O": 11.9}}, "ground_state": {"method": "r²SCAN+U", "program": "our DFT code", "energy_above_hull_meV_per_atom": 0, "magnetic_order": "ferromagnetic"}, "notes_on_the_results": {"notes": ["The remaining notes are on the crystal's structure and ground state.", "The crystal's relaxation began in space group P2_1/c with 32 atoms in the primitive cell, and didn't keep that symmetry."]}, "run_times": {"this_property": ["Our DFT code, r²SCAN+U single point with Bader charges (64 atoms, 144 k-points, spin-polarised): 8.7 min on 32 vCPUs (AMD EPYC)."]}}